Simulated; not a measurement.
{"formula": "LiGaOS", "space_group": "Pmc2_1", "property": "electric field gradients and quadrupole couplings", "method": {"name": "r²SCAN", "program": "dft", "known_error": "In our tests on 74 crystals, 83 quadrupole couplings of various elements lay typically 10% from the measured ones, and within 25% four times in five, though small ones can be far off."}, "notes": ["The gradients are for atoms at rest. Vzz is the tensor's principal value of largest size. A coupling is the size of eQVzz/h, for the isotope's tabulated quadrupole moment Q (Stone, IAEA, INDC(NDS)-0833, 2021).", "The remaining notes are on the crystal's structure and ground state.", "The gap in r²SCAN is typically 20 to 30% too narrow, by our tests."], "structure": {"cell": {"a": 3.562, "b": 6.445, "c": 5.403}, "sites": [["Li", "2a", 0, 0.22, 0], ["Ga", "2b", 0.5, 0.3704, 0.4149], ["O", "2b", 0.5, 0.372, 0.069], ["S", "2a", 0, 0.1844, 0.5408]], "relaxed_in": "r²SCAN", "starting_structure": "a calculated one from the Open Quantum Materials Database"}, "values": {"sites": {"Li": {"Vzz_1e21_V_per_m2": -0.145, "asymmetry": 0.63, "isotope": "7Li", "quadrupole_coupling_size_MHz": 0.14, "highest_NQR_line_MHz": 0.075}, "Ga": {"Vzz_1e21_V_per_m2": -2.95, "asymmetry": 0.04, "Vzz_axis": "at 28° to its shortest bond (to O)", "isotope": "69Ga", "quadrupole_coupling_size_MHz": 12.2, "highest_NQR_line_MHz": 6.1}, "O": {"Vzz_1e21_V_per_m2": 6.92, "asymmetry": 0.76, "isotope": "17O", "quadrupole_coupling_size_MHz": 4.28, "highest_NQR_line_MHz": 1.18}, "S": {"Vzz_1e21_V_per_m2": -9.45, "asymmetry": 0.56, "isotope": "33S", "quadrupole_coupling_size_MHz": 15.9, "highest_NQR_line_MHz": 8.33}}}, "ground_state": {"method": "r²SCAN", "program": "dft", "energy_above_hull_meV_per_atom": 39, "magnetic_order": "none"}, "notes_on_the_results": {"notes": ["Among the atoms of Ga, Vzz lies along 2 different directions.", "By Löwdin's projections, Ga's p orbital along the axis of Vzz holds 0.46 electrons, and the two across it 0.52 each on average. These counts move charge from anions to cations, so they compare only between sites with like neighbours, and to about 0.03 electron. In our tests an imbalance of under 0.2 electron followed the gradient poorly."]}, "run_times": {"this_property": ["r²SCAN single point with electric field gradients (8 atoms, 320 k-points): 17 s on 4 vCPUs (Intel Xeon).", "r²SCAN single point (8 atoms, 320 k-points): 14 s on 4 vCPUs (Intel Xeon).", "Together these used 2.1 vCPU-minutes."]}}